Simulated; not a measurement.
{"series": "Reductive elimination of H–iBu from MH(iBu), in the gas", "what_changes": "the central atom, M", "about": "These values are gathered from the members' own records, and the series may have further members that aren't given here. A pair of members is compared in the methods that have both. The methods disagree on it if two put it in opposite orders, each by more than any stated margin, and it's otherwise too close to tell if one is within that margin. Signs are counted likewise. A percentage is null where the mean size is within the margin. Agreement between methods doesn't show that they're right.", "quantities": [{"quantity": "the reaction's enthalpy at 298 K, in kJ/mol", "methods_and_checks": ["Single points, in Gaussian bases, on PBE0-D3(BJ) structures, with shared vibrational and spin–orbit terms. CCSD(T) is in a triple-zeta basis, with MP2's correction to quadruple zeta. A member may never have been made. The check that follows covers only the members that are marked as within it. On 16 measured enthalpies of reductive elimination (of H2, CH4, SiH4 or a halogen, mostly from groups 13 and 14), ωB97M-V is off by a mean of 11 kJ/mol (3.7%), and passes the marks that were set beforehand."], "members": [{"member": "ZnH(iBu)", "ωB97M-V": -41.3, "PBE0-D3(BJ)": -40.0, "r²SCAN-D4": -24.4, "ωB97M(2)": -37.0, "CCSD(T)": -26.6}, {"member": "SeH(iBu)", "ωB97M-V": 147.2, "PBE0-D3(BJ)": 160.7, "r²SCAN-D4": 159.2, "ωB97M(2)": 156.6, "CCSD(T)": 151.9}, {"member": "TeH(iBu)", "note": "Te has a degenerate ground state, whose spin–orbit lowering (about 27 kJ/mol to first order) is treated only roughly, and may be missed in part or wholly. Every method shares that error.", "ωB97M-V": 62.8, "PBE0-D3(BJ)": 77.1, "r²SCAN-D4": 69.8, "ωB97M(2)": 72.3, "CCSD(T)": 70.4}], "agreement": {"margin": 4.0, "all methods": {"on_each_member's_sign": {"agree": 3, "disagree": 0}, "on_each_pair's_order": {"agree": 3, "disagree": 0}}, "PBE0-D3(BJ) against ωB97M-V": {"on_each_member's_sign": {"agree": 3, "disagree": 0}, "on_each_pair's_order": {"agree": 3, "disagree": 0}, "mean_difference": 9.7, "mean_absolute_difference_as_percent_of_the_mean_size": 11.6, "mean_absolute_difference_in_changes_between_members_as_percent_of_their_mean_size": 6.9}, "r²SCAN-D4 against ωB97M-V": {"on_each_member's_sign": {"agree": 3, "disagree": 0}, "on_each_pair's_order": {"agree": 3, "disagree": 0}, "mean_difference": 12.0, "mean_absolute_difference_as_percent_of_the_mean_size": 14.3, "mean_absolute_difference_in_changes_between_members_as_percent_of_their_mean_size": 5.3}, "ωB97M(2) against ωB97M-V": {"on_each_member's_sign": {"agree": 3, "disagree": 0}, "on_each_pair's_order": {"agree": 3, "disagree": 0}, "mean_difference": 7.73, "mean_absolute_difference_as_percent_of_the_mean_size": 9.2, "mean_absolute_difference_in_changes_between_members_as_percent_of_their_mean_size": 2.8}, "CCSD(T) against ωB97M-V": {"on_each_member's_sign": {"agree": 3, "disagree": 0}, "on_each_pair's_order": {"agree": 3, "disagree": 0}, "mean_difference": 9.0, "mean_absolute_difference_as_percent_of_the_mean_size": 10.7, "mean_absolute_difference_in_changes_between_members_as_percent_of_their_mean_size": 5.3}}}]}